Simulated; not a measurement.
{"formula": "TlHgO(PO4)", "space_group": "C2/c", "property": "spin–orbit splittings at the band edges", "method": {"name": "r²SCAN with spin–orbit coupling", "program": "dft", "known_error": "In our tests on 11 semiconductors with no atom heavier than tellurium, r²SCAN's split-off energies were typically 5% under the measured ones (in Carrier and Wei, arXiv:cond-mat/0403409), while its gaps are usually too narrow, and its spin splittings have had only one test against measurement (Sakano et al., arXiv:1205.3005)."}, "notes": ["The bands, and so the gap, were made self-consistent with spin–orbit coupling, with no atom moved.", "The crystal has an inversion, which with time reversal keeps every level twofold, so no band's spins are split.", "Coordinates of k are in the reciprocal axes of the conventional cell.", "The remaining notes are on the crystal's structure and ground state.", "The gap in r²SCAN is typically 20 to 30% too narrow, by our tests."], "values": {"r²SCAN_gap_without_the_coupling_eV": 1.2, "r²SCAN_gap_with_the_coupling_eV": 1.17, "valence_top_at": "zone-boundary point k = (0, 1, 0)", "conduction_bottom_at": "Γ", "valence_spin_splitting_meV": 0, "valence_spin_splitting_coefficient_α_eV_Å": 0, "conduction_spin_splitting_meV": 0, "conduction_spin_splitting_coefficient_α_eV_Å": 0}, "structure": {"cell": {"a": 7.344, "b": 8.87, "c": 7.465, "beta": 114.19}, "sites": [["Tl", "4a", 0, 0, 0], ["Hg", "4e", 0, 0.3382, 0.25], ["P", "4e", 0, 0.6692, 0.25], ["O", "4e", 0, 0.1055, 0.25], ["O", "8f", 0.0986, 0.233, 0.6443], ["O", "8f", 0.1556, 0.4404, 0.8989]], "relaxed_in": "r²SCAN", "starting_structure": "a calculated one from the Alexandria database"}, "ground_state": {"method": "r²SCAN", "program": "dft", "energy_above_hull_meV_per_atom": 7, "magnetic_order": "none"}, "notes_on_the_results": {"notes": ["Without the coupling, neither edge is a threefold level that lies clear of the other bands, so no split-off energy is given."]}, "run_times": {"this_property": ["r²SCAN+SOC single point with band energies (16 atoms, 45 k-points, with a search for the band edges over many further k-points): 9 s on 16 vCPUs (AMD EPYC)."]}}